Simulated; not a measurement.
{"formula": "Eu4OI6", "space_group": "P6_3mc", "property": "Bader charges", "method": {"name": "r²SCAN+rVV10, with Bader's analysis of the density", "program": "our DFT code", "known_error": "In our tests on over 100 crystals, our DFT code's and VASP's mean charges of an element differed by 0.01 e in the median, and by about 0.3 e at most, in perchlorates, where our DFT code's match a calculation with all the electrons."}, "notes": ["A Bader charge is not an oxidation state: in a salt it's usually smaller, and in an alloy it also counts how the atoms share the space.", "Our own script averages the atoms' charges, and gives any maximum of the density on a bond between two like atoms of a non-metal or metalloid to those atoms.", "The values leave out spin–orbit coupling.", "The remaining notes are on the crystal's structure and ground state.", "r²SCAN can make the volume of a compound of divalent Eu 5% too small.", "r²SCAN puts europium's filled 4f states too high, so the real gap may be much wider than r²SCAN's.", "With spin–orbit coupling a gap in r²SCAN+rVV10 is usually too narrow, so it needn't be nearer the real one than the gap without.", "r²SCAN+rVV10 can choose the wrong magnetic order, or give one to a crystal that really has none."], "caution": "The crystal's structure or ground state is in some doubt; see the notes after the results.", "structure": {"cell": {"a": 10.336, "c": 7.951}, "sites": [["Eu", "2b", "1/3", "2/3", 0], ["Eu", "6c", 0.2062, 0.7938, 0.3893], ["O", "2b", "1/3", "2/3", 0.2961], ["I", "6c", 0.1343, 0.8657, 0.0115], ["I", "6c", 0.465, 0.535, 0.6956]], "relaxed_in": "r²SCAN+rVV10", "starting_structure": "a measured one from the Crystallography Open Database"}, "values": {"mean_charges_e": {"Eu": 1.49, "O": -1.44, "I": -0.75}, "mean_basin_volumes_Å3": {"Eu": 21.3, "O": 15.9, "I": 44.3}}, "ground_state": {"method": "r²SCAN+rVV10", "program": "our DFT code", "energy_above_hull_meV_per_atom": 0, "magnetic_order": "ferromagnetic"}, "notes_on_the_results": {"notes": ["The remaining notes are on the crystal's structure and ground state.", "The ground state's band edges weren't searched for again with spin–orbit coupling, so its gap with that may be too wide."]}, "run_times": {"this_property": ["Our DFT code, r²SCAN+rVV10 single point with Bader charges (22 atoms, 96 k-points, spin-polarised): 2.7 min on 16 vCPUs (AMD EPYC)."]}}